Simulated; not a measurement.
{"material": "Pnma YAlO₃(001) on P4₂/mnm RuO₂(100)", "what": "A dielectric film's permittivity, and the inverse capacitance of its ideal interface, calculated in r²SCAN+rVV10", "check_against_measurements": "The interface capacitance from this method failed its check against measurements, so it is only an ideal, abrupt interface's and shouldn't be taken for a real device's. On six measured capacitors it did worse than guessing, being about 60 m²/F too low for two of amorphous Al₂O₃, for which sapphire stood in, and from 7 too low to 9 too high for the others. The permittivities were far better than guessing, but also missed the bars that were set beforehand: the static one through a few crystals with soft modes, and the electronic one narrowly.", "cell": {"method": "Both lattices are from r²SCAN+rVV10 in VASP, and the electrode is strained to fit the film. This is the pair's smallest fit, whose faces needn't be those that would grow. The learned potential PET-MAD, with D3's dispersion, relaxed 48 placings and chose the endings and how the two lie. r²SCAN+rVV10 in our DFT code then relaxed the stack to 0.01 eV/Å, within any symmetry that it nearly had, and with the electrode's last 3 Å held where that potential left it. The DFT runs have no spin. It wasn't searched for unstable modes, and nothing tests whether the two would react.", "film": {"bulk_lattice_lengths_A": [5.308, 7.359, 5.168], "atoms": 90, "thickness_between_outer_atoms_A": 23.0, "plane_at_the_interface_before_relaxing": "2 O"}, "electrode": {"bulk_lattice_lengths_A": [4.469, 4.469, 3.11], "atoms": 54, "thickness_between_outer_atoms_A": 13.7, "plane_at_the_interface_before_relaxing": "3 O", "strain_in_the_plane": "−2.2% and −4.2%"}, "shortest_distance_across": "1.88 Å, from the electrode's Ru to the film's O"}, "definitions": "The permittivity is along the film's normal. For a film of thickness t, 1/C per area is t/(ε ε₀) plus this one interface's inverse capacitance, and a capacitor's other interface adds its own. t counts from where the film would begin if all its atoms had the density of its middle, and each Å by which that plane is moved into the film adds 11.29/ε m²/F. A negative value only means that the film acts thinner than t. The added oxide thickness is the same quantity in Å of SiO₂. The electrode's imperfect screening is included. A small part of that, the Fermi level's rise within its bands, was worked out from its levels outside the program. Here t counts from 0.20 Å above the electrode's highest atom. Our DFT code's own output counts t from the input's dielectric_boundary, midway between the two sides, and lacks that small part, so it prints another value.", "with_relaxed_ions": {"method": "r²SCAN+rVV10, on 5×4 k-points with 0.15 eV of Gaussian smearing. A charged sheet over the film draws in 3×10¹² electrons per cm², and the values come from a straight line through the potential's change in the film. The ions relax in its field, at 0 K, with the film free along its normal and in shear but clamped in its plane. Constant forces cancel those that the first relaxation left.", "program": "Our DFT code (PAW, 500 eV)", "known_error": "The permittivity was a median of 4% from measurements at room temperature, on 39 crystals, but four of the five measured above 30 came out 18 to 110% too high. The inverse capacitance failed its check, and in trials on about 40 stacks a thicker film, a tighter relaxation or an electrode's finer k-mesh moved it by up to 0.8 m²/F, but for one that then fell into another structure.", "warnings": ["Some of these results are doubtful; see the notes after them."], "errors_from_the_lines_bend_and_any_leak_alone": {"permittivity": 0.2, "inverse_capacitance_m2_per_F": 0.1}, "static_permittivity": 17.2, "inverse_interface_capacitance_m2_per_F": 1.0, "added_oxide_thickness_A": 0.4, "notes_on_the_results": {"warnings": ["The gate stack's results may be inaccurate because the permittivity varies by 1.3% near the middle of the film. Use a thicker film of one material."]}}, "with_frozen_ions": {"method": "r²SCAN+rVV10, on 5×4 k-points with 0.15 eV of Gaussian smearing. A charged sheet over the film draws in 3×10¹² electrons per cm², and the values come from a straight line through the potential's change in the film. The ions are frozen.", "program": "Our DFT code (PAW, 500 eV)", "known_error": "The permittivity was 5% too high on average, against 36 measured crystals. This inverse capacitance wasn't compared with measurements. A k-mesh twice as fine moved it by up to 0.3 m²/F on ten electrodes. VASP repeated it within 0.5 on five of the six stacks that had a value in both codes.", "errors_from_the_lines_bend_and_any_leak_alone": {"permittivity": 0.007, "inverse_capacitance_m2_per_F": 0.06}, "electronic_permittivity": 3.94, "inverse_interface_capacitance_m2_per_F": 1.1, "added_oxide_thickness_A": 0.4}, "bulk_crystal": {"method": "The dielectric response of the film's bulk crystal in r²SCAN+rVV10, along the film's normal, at 0 K and in a fixed cell", "program": "our DFT code", "known_error": "Against measurements, the electronic value was 5% too high on average (41 crystals). The static one was a median of 5% off (43), but up to 60% too high where a mode is soft, and over three times too high in rutile.", "pressure_at_this_lattice_GPa": 0.2, "static_permittivity": 17.1, "electronic_permittivity": 3.94}, "structure": {"about": "As relaxed above. The first 90 atoms are the film's.", "cell_in_the_plane_A": [[5.308, 0.0], [0.0, 7.359]], "symbols": "O O O Y Al Al Y O O O O O O Y Al Al Y O O O O O O Y Al Al Y O O O O O O Y Al Al Y O O O O O O Y Al Al Y O O O O O O Y Al Al Y O O O O O O Y Al Al Y O O O O O O Y Al Al Y O O O O O O Y Al Al Y O O O O Ru O O Ru O O Ru O O Ru O O Ru O O Ru O O Ru O O Ru O O Ru O O Ru O O Ru O O Ru O O Ru O O Ru O O Ru O O Ru O O Ru O O Ru O", "positions_A": "3.37 0.10 42.95; 1.69 3.61 42.90; 0.14 5.61 42.39; 2.73 1.97 42.00; 4.93 7.29 41.95; 0.18 3.79 41.91; 2.44 5.63 42.04; 5.22 1.80 41.78; 3.80 3.96 41.04; 3.88 6.92 40.58; 1.09 3.93 40.34; 1.20 7.10 40.56; 2.57 1.83 39.78; 5.11 5.51 39.37; 2.66 7.33 39.32; 2.66 3.66 39.32; 0.25 1.79 39.36; 2.75 5.47 38.87; 4.24 3.34 38.31; 4.18 0.34 38.19; 1.57 3.31 37.80; 1.51 0.30 37.87; 0.11 5.50 37.16; 2.92 1.81 36.80; -0.01 -0.01 36.73; 0.01 3.64 36.75; 2.38 5.49 36.66; 5.20 1.82 36.29; 3.75 3.97 35.69; 3.76 7.00 35.66; 1.10 3.98 35.22; 1.11 7.02 35.23; 2.55 1.81 34.58; 5.04 5.49 34.22; 2.66 -0.02 34.15; 2.66 3.65 34.16; 0.28 1.82 34.09; 2.77 5.49 33.73; 4.22 3.33 33.09; 4.21 0.30 33.08; 1.56 3.33 32.64; 1.56 0.30 32.64; 0.12 5.49 32.00; 2.93 1.82 31.63; 0.00 -0.03 31.57; 0.00 3.66 31.57; 2.38 5.49 31.51; 5.20 1.82 31.14; 3.76 3.98 30.50; 3.76 7.01 30.50; 1.10 3.98 30.05; 1.10 7.01 30.05; 2.55 1.81 29.42; 5.04 5.49 29.04; 2.66 -0.03 28.98; 2.66 3.66 28.98; 0.28 1.81 28.92; 2.77 5.49 28.54; 4.22 3.33 27.93; 4.21 0.30 27.91; 1.56 3.33 27.47; 1.56 0.30 27.47; 0.11 5.50 26.82; 2.93 1.82 26.46; 0.01 -0.02 26.40; 0.01 3.65 26.40; 2.39 5.51 26.33; 5.20 1.81 25.97; 3.74 3.97 25.36; 3.78 7.04 25.28; 1.10 3.97 24.89; 1.11 7.01 24.89; 2.54 1.81 24.24; 5.04 5.49 23.91; 2.63 -0.02 23.78; 2.64 3.65 23.84; 0.25 1.76 23.75; 2.77 5.49 23.42; 4.21 3.29 22.79; 4.13 0.31 22.55; 1.54 3.34 22.28; 1.49 0.37 22.34; 0.11 5.50 21.76; 2.93 1.87 21.30; 0.05 7.29 21.09; 5.26 3.69 21.29; 2.44 5.43 21.20; 5.21 1.80 20.58; 3.69 3.90 20.33; 1.39 6.83 19.95; 4.85 1.60 6.00; 3.48 2.47 6.95; 3.56 0.67 7.79; 4.46 3.14 8.41; 0.77 2.43 9.28; 2.40 1.74 10.13; 5.06 1.74 10.76; 3.43 2.44 11.62; 3.57 0.68 12.46; 4.45 3.14 13.09; 0.77 2.45 13.95; 2.39 1.74 14.78; 5.03 1.74 15.41; 3.38 2.41 16.25; 3.57 0.65 17.11; 4.38 3.08 17.73; 0.71 2.55 18.61; 2.37 1.80 19.22; 3.08 4.05 6.00; 1.71 4.92 6.95; 1.79 3.13 7.79; 2.69 5.59 8.41; 4.31 4.89 9.28; 0.63 4.19 10.13; 3.29 4.20 10.75; 1.67 4.89 11.62; 1.80 3.13 12.46; 2.69 5.58 13.10; 4.33 4.89 13.95; 0.65 4.22 14.82; 3.29 4.19 15.42; 1.70 4.92 16.32; 1.74 3.16 17.10; 2.79 5.54 17.84; 4.48 4.77 18.68; 0.87 4.18 19.71; 1.31 6.50 6.00; 5.25 0.02 6.95; 0.02 5.58 7.79; 0.92 0.68 8.41; 2.54 7.34 9.28; 4.18 6.65 10.13; 1.52 6.65 10.76; 5.21 7.35 11.62; 0.04 5.59 12.47; 0.91 0.68 13.10; 2.55 7.34 13.94; 4.19 6.64 14.80; 1.56 6.66 15.45; 5.20 7.34 16.28; 0.10 5.61 17.19; 0.92 0.75 17.71; 2.53 0.00 18.55; 4.05 6.58 19.73"}, "run_times": ["structure search with the learned potential PET-MAD and D3 (144 atoms): 348 s on 16 vCPUs (AMD EPYC).", "r²SCAN+rVV10 relaxation of the stack in our DFT code (144 atoms): 267 s on 32 vCPUs (AMD EPYC).", "r²SCAN+rVV10 gating of the stack with frozen ions in our DFT code (144 atoms): 691 s on 16 vCPUs (AMD EPYC).", "r²SCAN+rVV10 gating of the stack with relaxed ions in our DFT code (144 atoms): 1,481 s on 32 vCPUs (AMD EPYC).", "r²SCAN+rVV10 dielectric response of the bulk crystal in our DFT code (20 atoms): 76 s on 16 vCPUs (AMD EPYC)."]}